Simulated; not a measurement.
{"formula": "Ba8PdZn2", "space_group": "C2/m", "property": "relaxed structure and formation energy", "method": {"name": "r²SCAN+rVV10", "program": "dft", "known_error": "On crystals of molecules or chains in our tests, it missed measured formation enthalpies by 0.07 eV per atom and volumes by 3% on average. Its competing phases and elements may have used any of our builds. Put on one zero, their energies agreed within 0.13 meV per atom in nine of ten, but about one magnetic run in fifty ended in another state."}, "notes": ["The hull is built from a list of measured and predicted phases of these elements, in the same method. Most of those were relaxed by a learned potential and then loosely by DFT, which in a few left the potential's cell as it was.", "In our tests the cohesive energies of 22 transition metals missed by 0.4 eV per atom on average, and a compound carries its elements' errors in proportion.", "The states at the Fermi level are averaged over about 0.1 eV.", "A label such as Ba1 counts that element's sites, in the structure's order.", "Our list of phases has no other structure of this formula, so none was compared.", "r²SCAN+rVV10 can give a metal moments that are too large, or that the real one lacks, and can choose the wrong order."], "caution": "Some of these results are doubtful; see the notes after them.", "structure": {"cell": {"a": 15.651, "b": 8.398, "c": 8.474, "beta": 90.55}, "sites": [["Ba", "4i", 0.1972, 0, 0.1057], ["Ba", "4i", 0.2918, 0, 0.594], ["Ba", "8j", 0.0378, 0.2511, 0.7477], ["Pd", "2a", 0, 0, 0], ["Zn", "4i", 0.0878, 0, 0.4569]], "relaxed_in": "r²SCAN+rVV10", "before_relaxation": {"source": "a calculated one from the Alexandria database", "space_group": "C2/m", "cell": {"a": 15.53, "b": 8.589, "c": 8.635, "beta": 91.39}, "sites": [["Ba", "4i", 0.1973, 0, 0.1156], ["Ba", "4i", 0.2932, 0, 0.6087], ["Ba", "8j", 0.0416, 0.2482, 0.7481], ["Pd", "2a", 0, 0, 0], ["Zn", "4i", 0.0899, 0, 0.4567]]}}, "values": {"formation_energy_eV_per_atom": -0.134, "energy_above_hull_meV_per_atom": 63, "cohesive_energy_eV_per_atom": 2.46, "band_gap_eV": 0.0, "states_at_fermi_level_per_eV_per_atom": 0.78, "unenhanced_sommerfeld_coefficient_mJ_per_K2_per_mol_of_atoms": 1.83, "density_g_per_cm3": 3.98, "volume_Å3_per_atom": 50.62, "magnetic_order": "ferrimagnetic", "kind_of_order_is_decided_in_this_method": false, "net_moment_μB_per_formula_unit": 0.03, "dimensions_of_bonding": 1, "is_polar": false, "nearest_neighbours_Å": {"Zn–Zn": 2.85, "Ba–Pd": 3.06, "Ba–Zn": 3.34}, "neighbours": {"Ba1": "1 Pd at 3.21 Å, 1 Zn at 3.45 Å (Pd–Ba–Zn 76°) and 5 Ba (1 at 4.38, 2 at 4.43 and 2 at 4.44 Å)", "Ba2": "1 Zn at 3.39 Å and 6 Ba at 4.38 to 4.59 Å", "Ba3": "1 Pd at 3.06 Å and 2 Zn at 3.34 and 3.35 Å", "Pd": "6 Ba (4 at 3.06 and 2 at 3.21 Å) [octahedron, angles 87 to 93°]", "Zn": "1 Zn at 2.85 Å and 6 Ba at 3.34 to 3.45 Å"}, "lowest_mixture_of_other_formulas": [{"formula": "Ba2Zn", "space_group": "I4/mmm", "share_of_atoms": 0.545, "formation_energy_eV_per_atom": -0.144, "structure_is_from": "the Materials Project"}, {"formula": "Ba4Pd", "space_group": "C2/c", "share_of_atoms": 0.455, "formation_energy_eV_per_atom": -0.261, "structure_is_by_analogy": true}], "energy_above_that_mixture_meV_per_atom": 63}, "notes_on_the_results": {"notes": ["DFT reaches this structure both by itself and after a learned potential has taken the relaxation's first steps. No distortion of lower symmetry was looked for, except any that an order of spins or orbitals brings, so the crystal may be unstable against one.", "The strongest bonds, judged by their lengths, form chains, and the shortest contact between those is Ba–Ba at 4.18 Å.", "The formation energy is relative to bcc Ba, fcc Pd (ferromagnetic in r²SCAN+rVV10, unlike the real metal; the moments lower that metal by about 10 meV per Pd atom) and hcp Zn.", "The magnetic order is undecided, since a rougher run with opposed spins, which are slight within the atomic spheres, ended near or below parallel spins and wasn't followed up.", "The Ba–Ba contact of 4.18 Å isn't counted as a bond, but is at most 5% longer than the bonds in Ba metal, so the crystal's bonding may well be three-dimensional after all."]}, "run_times": {"relaxation_and_ground_state": ["The learned potential PET-MAD, first guess at the structure, which DFT may not use (11 atoms): 18 s on 4 vCPUs (AMD EPYC).", "r²SCAN+rVV10 single point, 2 runs (11 atoms, 18 k-points, spin-polarised): 51 to 69 s each on 4 vCPUs (AMD EPYC).", "r²SCAN+rVV10 single point, 18 runs (light settings): from 7 s (11 atoms, 72 k-points) to 3.4 min (22 atoms, 36 k-points, spin-polarised) on 16 vCPUs (AMD EPYC), summing to 15 min.", "r²SCAN+rVV10 relaxation, 12 runs: from 17 s (11 atoms, 180 k-points, 2 steps) to 3.4 min (22 atoms, 50 k-points, spin-polarised, 6 steps) on 16 vCPUs (AMD EPYC), summing to 15 min.", "r²SCAN+rVV10 single point with band energies (11 atoms, 180 k-points, bands at 149 k-points, spin-polarised): 91 s on 16 vCPUs (AMD EPYC).", "Together these used 8.6 vCPU-hours."]}}